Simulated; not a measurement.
{"material": "amorphous Sn₅₆Ga₂₃In₂₁ oxide", "nominal_atomic_percent": {"Ga": 8.27, "In": 7.55, "O": 64.03, "Sn": 20.14}, "how_its_cells_were_made": "The learned potential PET-MAD-S 1.6 cooled 6 melts of about 100 atoms (starting temperature 3400 to 4000 K) at 75 to 87 K/ps, with its pressure corrected to DFT's, to 45% of their starting temperature, and then to 300 K in a few ps. VASP, in r²SCAN+rVV10 without spin, then relaxed each glass's atoms and volume at 0 K. Springs kept the hot anions from pairing. So fast a quench leaves more disorder than a real glass has, and the composition may really crystallise or unmix.", "cell": "Number 6 of 6. One cell's values scatter about the glass's.", "atoms_in_the_cell": {"Ga": 8, "In": 8, "O": 64, "Sn": 20}, "structure": {"method": "A learned potential's quench, last relaxed in r²SCAN+rVV10 by our DFT code.", "cubic_cell_side_angstrom": 10.774, "positions_angstrom": {"Ga": [[7.38, 1.77, 0.98], [3.09, 4.62, 3.11], [7.08, 1.64, 6.1], [0.48, 0.65, 4.47], [2.64, 3.53, 10.57], [4.07, 0.67, 6.95], [3.14, 9.61, 4.72], [7.92, 6.94, 9.79]], "In": [[5.99, 2.85, 3.63], [8.21, 5.02, 2.15], [2.72, 7.29, 1.83], [5.4, 3.34, 9.04], [1.45, 9.31, 8.21], [5.74, 8.57, 6.47], [8.64, 9.42, 0.71], [4.98, 9.95, 1.89]], "O": [[4.18, 4.72, 10.02], [6.94, 3.24, 1.9], [1.59, 7.25, 3.77], [7.78, 6.87, 7.93], [5.71, 1.45, 7.5], [4.18, 6.0, 2.48], [0.68, 7.9, 1.45], [5.04, 10.49, 10.51], [4.62, 10.25, 5.72], [6.63, 5.31, 3.45], [0.56, 9.8, 3.43], [2.45, 0.58, 4.57], [6.64, 1.94, 10.06], [4.31, 8.17, 0.81], [7.32, 0.07, 1.76], [6.7, 1.0, 4.45], [3.0, 3.39, 1.71], [3.36, 5.39, 4.78], [4.37, 7.38, 8.54], [7.39, 4.0, 8.39], [0.3, 0.69, 6.4], [8.25, 0.82, 7.27], [8.8, 8.78, 2.71], [10.12, 8.91, 7.89], [7.5, 9.45, 5.72], [2.55, 0.64, 1.23], [2.98, 2.16, 6.98], [0.92, 2.63, 0.28], [9.98, 2.66, 8.69], [3.75, 2.2, 9.85], [10.0, 5.7, 8.91], [2.07, 5.83, 0.23], [9.44, 7.77, 10.48], [10.15, 4.94, 0.75], [10.4, 10.71, 0.91], [5.09, 4.23, 7.12], [0.5, 6.18, 6.02], [6.94, 8.22, 10.68], [4.1, 7.89, 4.97], [9.05, 2.54, 0.44], [0.9, 1.84, 3.07], [6.23, 9.43, 8.31], [8.96, 5.23, 6.13], [6.2, 6.64, 5.75], [9.61, 6.15, 3.43], [2.86, 5.72, 7.11], [3.1, 9.33, 2.79], [1.37, 7.28, 8.9], [9.81, 8.27, 5.46], [2.01, 8.87, 6.16], [9.33, 0.29, 4.57], [1.85, 3.95, 8.83], [3.38, 10.33, 8.24], [1.99, 9.5, 10.4], [7.02, 3.35, 5.47], [9.47, 3.57, 3.32], [3.92, 3.09, 4.23], [7.7, 5.35, 10.77], [1.14, 0.82, 8.99], [1.2, 4.61, 3.23], [4.86, 1.17, 2.55], [6.08, 8.75, 3.28], [8.65, 0.03, 9.84], [1.02, 3.53, 5.89]], "Sn": [[10.46, 7.95, 3.56], [1.31, 9.89, 1.56], [2.32, 6.96, 5.61], [5.47, 6.83, 3.83], [2.95, 5.96, 9.04], [10.32, 1.27, 10.2], [3.32, 3.96, 6.16], [0.97, 2.43, 7.61], [3.11, 0.39, 10.06], [7.64, 10.1, 3.78], [7.0, 5.02, 6.66], [5.16, 8.56, 9.86], [2.99, 1.68, 2.93], [10.46, 4.76, 4.74], [9.73, 6.92, 7.13], [0.25, 6.6, 10.54], [8.97, 4.12, 9.72], [9.4, 10.11, 6.38], [6.98, 0.41, 8.83], [0.19, 3.4, 1.96]]}}, "density": {"method": "The volume that VASP's r²SCAN+rVV10 gave after the learned potential's quench.", "known_error": "It was 4% from the measured density (root mean square) in 45 oxide glasses and dense films.", "g_per_cm3": 6.47}, "thermal_conductivity": {"method": "Calculated by the harmonic theory of Allen and Feldman, in r²SCAN+rVV10 without spin, by our plane-wave PAW DFT code. That relaxed the cell's atoms again at its volume, to 0.003 eV/Å, and found its force constants by perturbation theory, at 500 eV and Γ. They were interpolated to 4×4×4 wavevectors, with the long-ranged forces of the Born charges. A mode's diffusivity sums its couplings to the others by the heat flux, and we gave that sum's delta function a Gaussian's standard deviation of 1.1 meV, which is four spacings of the lower half of the modes. The modes have Bose–Einstein statistics, and the structure is frozen at every temperature. Anharmonicity, the long free paths of sound waves, any electrons' heat and a film's interfaces are left out.", "known_error": "It usually reads low, and it failed its check on films. For about 55 bulk oxide glasses at room temperature, it gave a median 0.8 of the measured value, and 0.65 to 1.1 for eight in ten. About a quarter of those were measured as diffusivities, which we multiplied by our own heat capacities. For 19 oxide and nitride films the median was 0.8 too, but that range was 0.5 to 1.6, and it predicted the changes between one laboratory's films no better than assuming none. In–Zn and In–Ga–Zn oxides read 0.45 to 0.75, and no oxide of Hf or Zr could be checked. Other temperatures are nearly unchecked, and the cold values can be much lower still, as Si₃N₄'s was at 100 K.", "at_300_k_w_per_m_k": 0.842, "along_x_y_and_z_at_300_k_w_per_m_k": [0.797, 0.877, 0.851], "by_temperature_w_per_m_k": {"100 K": 0.452, "150 K": 0.605, "200 K": 0.712, "250 K": 0.788, "300 K": 0.842, "400 K": 0.908, "500 K": 0.944, "600 K": 0.966}}, "dielectric_response": {"method": "Perturbation theory in r²SCAN+rVV10 by our DFT code, on a shifted 2×2×2 mesh, with the ions' part from the harmonic modes at Γ. One soft mode can dominate that part in a cell.", "known_error": "These weren't themselves checked against measurements. In 356 oxide cells both constants were a median 2% above those of a method in VASP, whose static constant erred by about 25% against measured oxides. That one was 1.6 to 1.8 times too high for five of nine films with much La or Zr, and only 0.4 to 0.6 of the four highest measured constants, those of Nb₂O₅, SrTa₂O₆, LaLuO₃ and a bismuth borate.", "electronic_dielectric_constant": 4.24, "static_dielectric_constant": 13.7, "mean_born_charges_e": {"Ga": 3.03, "In": 3.44, "O": -2.08, "Sn": 4.07}}, "run_times": ["r²SCAN+rVV10 relaxation, perturbation theory with a field and Allen–Feldman sums in our DFT code (100 atoms): 665 s on 16 vCPUs (AMD EPYC)."]}